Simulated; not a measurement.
{"formula": "MgCdGe2As4", "space_group": "I-4", "property": "point defect", "of": {"defect": "Li on Cd's site"}, "method": {"name": "HSE06 supercell at one k-point, with the atoms held where r²SCAN+rVV10 left them after a search in PBEsol, and corrected for its size", "program": "VASP 6.6.1, with our DFT code for the band gap and the permittivities, and pydefect 0.10.1 for the correction", "known_error": "Only two deep acceptors' levels were checked, which were 0.06 and 0.13 eV deeper than measured."}, "notes": ["Charges from +1 to −1 were calculated, in a supercell of 48 atoms whose images lie 10.9 Å apart. There, at one mean-value k-point, away from Γ, VASP relaxed nine defect structures with PBEsol, and then, with r²SCAN+rVV10, the best at each charge that the defect held. A relaxation stops, often at its first step in the second functional, once it is predicted to gain under 4 meV more in the first or 8 meV in the second, and that gain is counted. One that runs out of steps may have up to 50 meV left. The size correction (after Kumagai and Oba) uses a static permittivity of 13.7 to 13.9 by axis.", "Only the nearest neighbours are listed, so longer bonds may be left out.", "A shallow level's depth isn't the hybrid's own, since the model takes its mass and permittivity from the study in r²SCAN."], "caution": "Some of these results are doubtful; see the notes after them.", "values": {"host_band_gap_eV": 1.11, "stable_charges": [0, -1], "transition_levels": [{"charges": "0/-1", "above_valence_band_eV": 0.02, "below_conduction_band_eV": 1.09, "kind": "shallow acceptor"}]}, "structure": {"cell": {"a": 5.949, "c": 11.142}, "sites": [["Mg", "2a", 0, 0, 0], ["Cd", "2c", 0, 0.5, 0.25], ["Ge", "2b", 0, 0, 0.5], ["Ge", "2d", 0, 0.5, 0.75], ["As", "8g", 0.2232, 0.2532, 0.6232]], "relaxed_in": "r²SCAN+rVV10", "starting_structure": "a calculated one from the Open Quantum Materials Database"}, "ground_state": {"method": "r²SCAN+rVV10", "program": "our DFT code", "energy_above_hull_meV_per_atom": 6, "magnetic_order": "none"}, "notes_on_the_results": {"notes": ["VASP then ran HSE06 on two of the defect's structures and on the perfect cell, with the atoms held. Those are the states that were stable in r²SCAN or might become so, and the hybrid hasn't tested any other charge. The valence-band top is the perfect cell's highest level, moved by r²SCAN's step from its k-point to the true top, and the gap of 1.1 eV is HSE06's by our DFT code.", "As the Fermi level rises through the gap, the defect's charge goes from 0 to −1. (0/−1) is shallow: no deeper state of its hole was found, and a hydrogen-like model with a calculated band mass of 0.33 free-electron masses binds it by roughly 0.024 eV. No positive state was found to be stable in the gap.", "Counting from the valence-band top, the study from r²SCAN+rVV10's energies, in the same gap, has (0/−1) shallow, about 0.024 eV from the valence-band top by a hydrogen-like model.", "At a charge of −1, it has 4 As at 2.51 Å, where Cd had 4 As at 2.64 Å.", "In HSE06 some of the charge is in a band at a charge of 0, so that state is left out.", "These further numbers aren't settled. A state at a charge of 0 isn't counted, since some of the charge is in a band. If it is counted, then by HSE06's own states, at 0 and −1, (0/−1) lies 0.03 eV inside the valence band. The energy of so spread a hole depends on the cell. At its one k-point, the perfect crystal's highest filled level lies 0.33 eV below the valence-band top, and the hole gains up to 0.11 eV by exchange with itself.", "The remaining notes are on the crystal's structure and ground state.", "At its size, the gap in r²SCAN+rVV10 is typically 20 to 40% too narrow, by our tests, and can be under half the real one."]}, "run_times": {"this_property": ["Our DFT code, r²SCAN single point, 2 runs (8 atoms): 10 s (4×4×4 k-mesh) and 13 s (200 k-points) on 4 vCPUs.", "Our DFT code, r²SCAN single point with band energies, 3 runs (8 atoms): from 9 s (128 k-points, bands at 3 k-points) to 23 s (128 k-points, bands at 97 k-points) on 4 vCPUs, summing to 45 s.", "Our DFT code, HSE06 single point with band energies (8 atoms, 75 k-points, bands at 2 k-points): 60 s on 16 vCPUs (AMD EPYC).", "Our DFT code, r²SCAN DFPT Γ-point phonons, permittivity and Born charges with their ground state (8 atoms, 200 k-points, further k-points of its own for the field's response): 2.7 min on 16 vCPUs (AMD EPYC).", "pydefect, finite-size charge corrections, 9 runs: 2 to 3 s each on 4 vCPUs, summing to 22 s.", "Its runs, timed or not, include those on the perfect crystal, and the semilocal search for the defect's structures."]}}